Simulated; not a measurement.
{"formula": "Ti3O5", "space_group": "P2/c", "property": "magnetic ordering temperature, exchange couplings and magnons", "method": {"name": "r²SCAN+U (U = 1.4 eV on Ti) fit to collinear orders' energies, with a classical Monte Carlo", "program": "The DFT code and UppASD 6.0.2", "known_error": "On oxides and fluorides with a U it was mostly too low, and came within a quarter of the measured ordering temperature for 7 of 9 in our first test but only 1 of 11 in a second, where it gave 0.1 to 2 times the measured one, and it was far too high for a ferromagnetic iodide."}, "notes": ["These values belong to the calculated collinear order, which may well not be the real one, and another order would have others.", "The couplings are from the energies of collinear orders, with the relaxed crystal held. 23 runs were made, in cells of up to 64 atoms. The k-meshes have 24 to 48 points.", "The Curie–Weiss temperature is much rougher than an ordering temperature, and can have the wrong sign where couplings compete.", "A coupling's neighbours are the number of such pairs that an atom of its first site has, on average.", "With the same couplings, quantum spins S would have mean-field and Curie–Weiss temperatures (S + 1)/S times as large as these classical ones.", "With a U the couplings and magnons may still be too strong. Classical spins order too low, which can hide that in the temperature.", "An element's sites are numbered as they come in the structure.", "The remaining notes are on the crystal's structure and ground state.", "r²SCAN+U can choose the wrong magnetic order, or give one to a crystal that really has none.", "A U can give moments to a compound with one d electron that really has none, as it does the metal SrVO₃, and VO₂, whose ions really pair."], "caution": "Some of these results are doubtful; see the notes after them.", "values": {"neel_temperature_K": null, "mean_field_temperature_K": null, "curie_weiss_temperature_K": -95, "model_keeps_the_order": null, "magnon_bandwidth_meV": null, "mean_spins_with_what_they_induce_μB": {"Ti1": 1.0, "Ti2": 1.0}, "chief_couplings": [{"pair": "Ti1–Ti1", "distance_Å": 2.89, "neighbours": 1, "spins": "opposed", "J_meV": 1.1}, {"pair": "Ti1–Ti2", "distance_Å": 2.99, "neighbours": 1, "spins": "opposed", "J_meV": -32.4}, {"pair": "Ti1–Ti2", "distance_Å": 3.11, "neighbours": 1, "spins": "opposed", "J_meV": 1.9}, {"pair": "Ti1–Ti2", "distance_Å": 3.57, "neighbours": 1, "spins": "opposed", "J_meV": 0.8}, {"pair": "Ti1–Ti2", "distance_Å": 3.76, "neighbours": 1, "spins": "parallel", "J_meV": 1.6}, {"pair": "Ti1–Ti2", "distance_Å": 3.86, "neighbours": 1, "spins": "parallel", "J_meV": 4.0}, {"pair": "Ti2–Ti2", "distance_Å": 3.58, "neighbours": 1, "spins": "opposed", "J_meV": -4.5}, {"pair": "Ti2–Ti2", "distance_Å": 5.14, "neighbours": 2, "spins": "parallel", "J_meV": 1.1}]}, "structure": {"cell": {"a": 7.153, "b": 5.14, "c": 10.041, "beta": 108.79}, "sites": [["Ti", "4g", 0.1577, 0.2355, 0.3833], ["Ti", "4g", 0.2519, 0.2498, 0.7544], ["Ti", "4g", 0.3424, 0.2535, 0.1193], ["O", "2e", 0, 0.9426, 0.25], ["O", "2f", 0.5, 0.5398, 0.25], ["O", "4g", 0.1231, 0.3973, 0.1758], ["O", "4g", 0.2195, 0.0819, 0.5667], ["O", "4g", 0.2851, 0.4054, 0.9464], ["O", "4g", 0.396, 0.092, 0.3345]], "relaxed_in": "r²SCAN+U (U = 1.4 eV on Ti)", "starting_structure": "a measured one from the Crystallography Open Database"}, "ground_state": {"method": "r²SCAN+U", "program": "dft", "energy_above_hull_meV_per_atom": 0, "magnetic_order": "antiferromagnetic"}, "notes_on_the_results": {"notes": ["They are fitted to E = −Σ J e·e over pairs of unit vectors, so a positive J favours parallel spins. There are 16 couplings, out to 5.4 Å, which take in those of longer bonds. Of the couplings, 8 are too small to tell from none, and taken as none. The fit misses the energies by 0.53 meV per spin, where those energies span 38 meV per spin. So large a misfit could hide weak couplings that matter, so the results are rough.", "All of one atom's couplings add up to: Ti1 +34.2, Ti2 +42.1 meV. In such a sum each counts as positive where it favours this order. In the model, parallel spins lie 31 meV per spin above this order, with the structure held.", "Cooled in UppASD, the model ends in another collinear order, 0.79 meV per spin below this order. That gain is 4.0% of the cooled state's energy. In that state the Ti1–Ti2 pairs at 3.57 Å that are opposed in this order have a mean cosine of +1.00. The gain is under twice what the fit misses its own energies by, so it doesn't show which state is really lower.", "In a classical Monte Carlo (UppASD) the cooled state orders at 34 K, against 155 K in mean field. Since that state isn't the collinear order that was calculated, neither of its temperatures is given as a value.", "The remaining notes are on the crystal's structure and ground state.", "Against the structure on which the magnetic orders were first compared, the lowest one's relaxation shifts atoms by up to 0.05 Å."]}, "run_times": {"this_property": ["r²SCAN+U single point, 23 runs (spin-polarised): from 21 s (32 atoms, 48 k-points) to 1.7 min (64 atoms, 24 k-points) on 16 vCPUs (AMD EPYC), summing to 19 min.", "UppASD, classical Heisenberg Monte Carlo temperature scan with the model's ground state (8 spins and 28 couplings per cell, supercells of some thousands of spins): 36 s on 16 vCPUs (AMD EPYC).", "Together these used 5.3 vCPU-hours."]}}